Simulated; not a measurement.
{"formula": "BaZrS3", "space_group": "Pnma", "property": "relaxed structure and ground state", "method": {"name": "r²SCAN-L", "program": "VASP 6.6.1", "in_general": "The crystal is relaxed with density functional theory in VASP, a plane-wave PAW code, using r²SCAN-L, a meta-GGA functional that takes the density's Laplacian in place of the orbitals' kinetic energy, with spin. DFT starts from a learned potential's guess (PET-MAD or PET-OMat) where that lies near the starting structure, and from the starting structure too where the guess goes far. A few collinear magnetic orders are tried wherever a moment survives, and the relaxation keeps the starting symmetry unless such an order lowers it. All this is at 0 K, for perfectly ordered crystals, without zero-point energy, spin–orbit coupling, a Hubbard U or long-range dispersion forces. VASP gives the energies, forces and stresses, and our own optimiser moves the atoms and the cell, with the stress corrected for the finite cutoff. With moments it converges badly in VASP at these settings. In our tests on 16 small magnets a tenth of its runs failed, and only four crystals had a result after four or more hours on 16 CPUs. Four elements that it doesn't take here converged in it to energies that seem too low by over 0.1 eV per atom, and a compound could do the same.", "caveats": ["In our tests this functional took one or more elements, which it isn't run on, to energies that seem too low by over 0.1 eV per atom. A compound could do the same."]}, "values": {"volume_Å3_per_atom": 24.99, "density_g_per_cm3": 4.32, "formation_energy_eV_per_atom": -2.081, "band_gap_eV": 1.29, "least_direct_gap_eV": 1.29, "magnetic_order": "none"}, "structure": {"cell": {"a": 7.126, "b": 10.004, "c": 7.011}, "sites": [["Ba", "4c", 0.0495, 0.25, 0.4891], ["Zr", "4a", 0, 0, 0], ["S", "4c", 0.4937, 0.25, 0.5649], ["S", "8d", 0.2101, 0.5339, 0.71]], "relaxed_in": "r²SCAN-L", "starting_structure": "a calculated one from the Materials Project", "before_relaxation": {"space_group": "Pnma", "cell": {"a": 7.134, "b": 10.042, "c": 7.064}, "sites": [["Ba", "4c", 0.043, 0.25, 0.4912], ["Zr", "4a", 0, 0, 0], ["S", "4c", 0.4942, 0.25, 0.5609], ["S", "8d", 0.2133, 0.5318, 0.7134]]}}, "notes_on_the_results": {"notes": ["Relaxed BaZrS₃: space group Pnma, 20 atoms in the primitive cell, 24.99 Å³ per atom, 4.32 g/cm³", "Neighbours: Ba has 10 S (8 at 3.15 to 3.43 and 2 at 3.90 to 4.00 Å) [2 more S at 4.29 Å]. Zr has 6 S (2 at 2.54, 2 at 2.55 and 2 at 2.56 Å) [ZrS₆ octahedron]. S1 has 2 Zr at 2.54 Å (159° apart) and 4 Ba (2 at 3.15 to 3.21 and 2 at 3.90 to 4.00 Å). S2 has 2 Zr at 2.55 and 2.56 Å (156° apart) and 3 Ba (1 at 3.17, 1 at 3.38 and 1 at 3.43 Å).", "Formation energy: −2.081 eV per atom, from bcc Ba (space group Im-3m), hcp Zr (space group P6_3/mmc) and orthorhombic S₈ (space group Fddd).", "Magnetism: no moments survive from a start with parallel spins.", "Band gap (r²SCAN-L): 1.29 eV, direct, at Γ."]}, "run_times": {"this_calculation": ["VASP, r²SCAN-L single point (20 atoms, 18 k-points, spin-polarised, light settings): 9.6 min on 4 vCPUs (AMD EPYC).", "VASP, r²SCAN-L single point (20 atoms, 36 k-points): 5.3 min on 16 vCPUs (AMD EPYC).", "The learned potential PET-OMat, finite-difference Hessian to precondition DFT's relaxation (20 atoms): 8 s on 4 vCPUs (Intel Xeon).", "VASP, r²SCAN-L relaxation (20 atoms, 18 k-points, 3 steps): 7.4 min on 16 vCPUs (AMD EPYC).", "VASP, r²SCAN-L single point with band energies (20 atoms, 24 k-points, bands at 81 k-points): 13 min on 16 vCPUs (AMD EPYC).", "Together these used 7.4 vCPU-hours."]}}